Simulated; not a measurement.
{"formula": "MnCrVSe4", "space_group": "Cm", "property": "orbital make-up of the electronic states", "method": {"name": "r²SCAN, with Löwdin's projections of the states", "program": "our DFT code", "known_error": "In our tests on 61 crystals, our DFT code and VASP agreed within 0.05 eV on a centre and 1 point on a share nine times in ten, but another choice of orbitals often changes a share by 10 to 60% of itself, and typically moves a centre by 0.1 eV, or by 0.3 for an early metal's d and 0.7 for a metal's p."}, "notes": ["Our DFT code projects the states on free atoms' orbitals, made orthogonal by Löwdin's method, and our own script averages over energy, so counts and shares are approximate.", "A shell's centre is the mean energy of the middle 80% of its filled states, over all its element's atoms, and its marks are the means around their 10% and 90% points. Its count includes its share of the bonds, so a formally empty shell has one too.", "Energies are from the Fermi level, and states are counted down to −12 eV, or −17 for Cr 3d, V 3d and Se 4p. A shell may have gaps between its marks, so its centre is a mean and needn't be a level. Weight in a distant band can pull a mark far out, and the centre too.", "Densities of states are of both spins, and are converged to about 5%, except beside narrow peaks and in dips. Those at the Fermi level are averaged over about 0.1 eV, so beside a steep edge they take in its tail.", "The rest of the states lies in shells that aren't named, such as most elements' outer s, or in no orbital, as between the atoms. Most metals' empty p shells aren't projected on, so their neighbours' counts and shares take in part of that weight.", "These states are calculated without spin–orbit coupling, which would split Se 4p.", "The remaining notes are on the crystal's structure and ground state.", "Without a U, r²SCAN can turn an insulating sulfide or selenide with moments into a metal, as r²SCAN did GaV₄S₈ in our tests, though most such metals had no gap in HSE06 either.", "r²SCAN can give a metal moments that are too large, or that the real one lacks, and can choose the wrong order."], "caution": "The crystal's structure or ground state is in some doubt; see the notes after the results.", "structure": {"cell": {"a": 13.239, "b": 3.697, "c": 6.495, "beta": 116.86}, "sites": [["Mn", "2a", 0, 0, 0], ["Cr", "2a", 0.2678, 0, 0.2913], ["V", "2a", 0.5401, 0, 0.588], ["Se", "2a", 0.1522, 0, 0.8429], ["Se", "2a", 0.3859, 0, 0.7244], ["Se", "2a", 0.6349, 0, 0.3112], ["Se", "2a", 0.9021, 0, 0.274]], "relaxed_in": "r²SCAN", "starting_structure": "a calculated one from the Open Quantum Materials Database"}, "values": {"filled_shells": {"Mn 3d": {"electrons_per_atom": 5.3, "centre_eV": -3.62, "lower_mark_eV": -4.9, "upper_mark_eV": -1.8}, "Cr 3d": {"electrons_per_atom": 4.7, "centre_eV": -2.66, "lower_mark_eV": -5.1, "upper_mark_eV": -1.2}, "V 3d": {"electrons_per_atom": 3.7, "centre_eV": -1.71, "lower_mark_eV": -4.6, "upper_mark_eV": -0.3}, "Se 4p": {"electrons_per_atom": 4.7, "centre_eV": -3.51, "lower_mark_eV": -5.5, "upper_mark_eV": -1.5}}, "states_at_the_fermi_level_per_eV_per_atom": 0.34, "mean_states_per_eV_per_atom_in_ranges_from_the_fermi_level": {"−1.5 to 0 eV": 0.46, "−0.3 to 0 eV": 0.28, "0 to 0.3 eV": 0.35, "0 to 1.5 eV": 0.43}, "shares_at_the_fermi_level_percent": {"Se 4p": 40, "V 3d": 39, "Cr 3d": 10, "Mn 3d": 6, "the rest": 5}, "states_at_the_fermi_level_per_eV_per_atom_of_its_element": {"Mn 3d": 0.15, "Cr 3d": 0.23, "V 3d": 0.94, "Se 4p": 0.24}}, "ground_state": {"method": "r²SCAN", "program": "our DFT code", "energy_above_hull_meV_per_atom": 61, "magnetic_order": "ferromagnetic"}, "notes_on_the_results": {"notes": ["Within 1.5 eV of the Fermi level the density of states, per eV and atom and averaged over about 0.1 eV, is highest (0.79) at +1.25 eV. Within 1.5 eV of the Fermi level it is lowest (0.17) at +0.55 eV.", "The remaining notes are on the crystal's structure and ground state.", "The crystal's relaxation moved far from the starting structure."]}, "run_times": {"this_property": ["Our DFT code, r²SCAN single point with density of states (7 atoms, 600 k-points, 4,332-point k-mesh for the density of states, spin-polarised): 3.7 min on 16 vCPUs (AMD EPYC)."]}}